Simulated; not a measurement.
{"formula": "Sr2NiPuO6", "space_group": "P2_1/c", "property": "orbital make-up of the electronic states", "method": {"name": "r²SCAN+U (U = 2.4 eV on Ni and 1 eV on Pu), with Löwdin's projections of the states", "program": "dft", "known_error": "We haven't tested it with a U on an f shell, and without a U another choice of orbitals often changes a share by 10 to 60% of itself, and typically moves a centre by 0.1 eV, or by 0.3 for an early metal's d and 0.7 for a metal's p."}, "notes": ["The DFT code projects the states on free atoms' orbitals, made orthogonal by Löwdin's method, and our own script averages over energy, so counts and shares are approximate.", "A shell's centre is the mean energy of the middle 80% of its filled states, over all its element's atoms, and its marks are the means around their 10% and 90% points. Its count includes its share of the bonds, so a formally empty shell has one too.", "What a shell has below the lowest energy that is counted, as in the 2s bands of N, O and F, is left out, so its count can be short.", "Energies are from the valence-band top, and states are counted down to −12 eV. A shell may have gaps between its marks, so its centre is a mean and needn't be a level. Weight in a distant band can pull a mark far out, and the centre too.", "The U lowers the filled states of the shell that it acts on and raises the empty ones, so these figures depend on its size.", "In reality the 5f states of Pu are much changed by spin–orbit coupling and by correlation, which are left out, so their figures are only a rough guide.", "The shares of the highest filled and the lowest empty state are means over any states that are degenerate with them. Those within 0.3 eV can differ, since a flatter band nearby can outweigh that state.", "The rest of the states lies in shells that aren't named, such as most elements' outer s, or in no orbital, as between the atoms. Most metals' empty p shells aren't projected on, so their neighbours' counts and shares take in part of that weight.", "The empty d shell of Sr is projected on for the shares, and not for the counts.", "The d shells of Sr and Pu are wide enough to take in part of the neighbours' states, so their weight in the filled states can be too high.", "The remaining notes are on the crystal's structure and ground state.", "In our tests on oxides, the gap in r²SCAN with a U missed measured ones by 0.5 eV on average, and was about as often too wide as too narrow.", "r²SCAN+U can choose the wrong magnetic order, or give one to a crystal that really has none."], "caution": "The crystal's structure or ground state is in some doubt; see the notes after the results.", "structure": {"cell": {"a": 5.752, "b": 5.721, "c": 9.951, "beta": 125.53}, "sites": [["Sr", "4e", 0.2446, 0.0268, 0.7486], ["Ni", "2a", 0, 0, 0], ["Pu", "2d", 0.5, 0, 0.5], ["O", "4e", 0.1848, 0.2181, 0.4677], ["O", "4e", 0.2466, 0.7182, 0.4664], ["O", "4e", 0.3145, 0.0116, 0.2497]], "relaxed_in": "r²SCAN+U (U = 2.4 eV on Ni and 1 eV on Pu)", "starting_structure": "a calculated one from the Alexandria database"}, "values": {"filled_shells": {"Ni 3d": {"electrons_per_atom": 8.2, "centre_eV": -3.15, "lower_mark_eV": -5.4, "upper_mark_eV": -1.3}, "Pu 6d": {"electrons_per_atom": 1.7, "centre_eV": -3.89, "lower_mark_eV": -5.0, "upper_mark_eV": -2.7}, "Pu 5f": {"electrons_per_atom": 4.7, "centre_eV": -2.25, "lower_mark_eV": -3.8, "upper_mark_eV": -0.5}, "O 2p": {"electrons_per_atom": 4.9, "centre_eV": -2.86, "lower_mark_eV": -4.7, "upper_mark_eV": -1.3}}, "shares_within_0.3_eV_of_the_valence_band_top_percent": {"Pu 5f": 52, "O 2p": 40, "Sr 4d": 3, "Ni 3d": 2, "the rest": 2}, "shares_within_0.3_eV_of_the_conduction_band_bottom_percent": {"Pu 5f": 76, "O 2p": 18, "Sr 4d": 2, "Ni 3d": 1, "the rest": 3}, "shares_of_the_highest_filled_state_percent": {"O 2p": 48, "Pu 5f": 48, "Ni 3d": 1, "Sr 4d": 1, "the rest": 2}, "shares_of_the_lowest_empty_state_percent": {"Pu 5f": 72, "O 2p": 17, "Ni 3d": 1, "Sr 4d": 1, "the rest": 8}, "other_spins_edge_below_the_valence_band_top_eV": 1.06, "other_spins_edge_above_the_conduction_band_bottom_eV": 0.94, "top_and_bottom_have_opposite_spins": false}, "ground_state": {"method": "r²SCAN+U", "program": "dft", "energy_above_hull_meV_per_atom": 11, "magnetic_order": "ferromagnetic"}, "notes_on_the_results": {"notes": ["The remaining notes are on the crystal's structure and ground state.", "The ground state's moments on plutonium are the spins alone, without the orbital moments that spin–orbit coupling brings. The real moments on plutonium, and their order, may be quite different, or they may vanish.", "The electrons with a U may settle in several states, and this is the lowest that a search found in this cell."]}, "run_times": {"this_property": ["r²SCAN+U single point with density of states, 2 runs (20 atoms, 75 k-points, 700-point k-mesh for the density of states, spin-polarised): 73 s to 2.3 min each on 16 vCPUs.", "Of these, the runs added for the analysis of the shells (methods run: r²SCAN+U) used 19 vCPU-minutes.", "Of these, the runs added for the analysis of the band edges (methods run: r²SCAN+U) used 37 vCPU-minutes.", "A calculation may also rest on runs that weren't added for it."]}}